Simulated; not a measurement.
{"formula": "SrAg2O2", "space_group": "I4_1/amd", "property": "Bader charges", "method": {"name": "r²SCAN, with Bader's analysis of the density", "program": "our DFT code", "known_error": "In our tests on over 100 crystals, our DFT code's and VASP's mean charges of an element differed by 0.01 e in the median, and by about 0.3 e at most, in perchlorates, where our DFT code's match a calculation with all the electrons."}, "notes": ["A Bader charge is not an oxidation state: in a salt it's usually smaller, and in an alloy it also counts how the atoms share the space.", "Our own script averages the atoms' charges, and gives any maximum of the density on a bond between two like atoms of a non-metal or metalloid to those atoms.", "The remaining notes are on the crystal's structure and ground state.", "r²SCAN puts Cu's and Ag's filled d levels too high, so such a compound's gap is typically 0.8 to 1.5 eV too narrow, and can close."], "values": {"mean_charges_e": {"Ag": 0.42, "Sr": 1.59, "O": -1.22}, "mean_basin_volumes_Å3": {"Ag": 19.2, "Sr": 17.1, "O": 14.0}}, "structure": {"origin_choice": 2, "cell": {"a": 5.613, "c": 10.589}, "sites": [["Ag", "8c", 0, 0, 0], ["Sr", "4b", 0, 0.25, 0.375], ["O", "8e", 0, 0.25, 0.1464]], "relaxed_in": "r²SCAN", "starting_structure": "a calculated one, made by putting other elements into a structure from the Materials Project or the Crystallography Open Database and relaxing it with the learned potential PET-OMat"}, "ground_state": {"method": "r²SCAN", "program": "our DFT code", "energy_above_hull_meV_per_atom": 49, "magnetic_order": "none"}, "notes_on_the_results": {"notes": ["The remaining notes are on the crystal's structure and ground state.", "The crystal's relaxation began in space group C2/c with 10 atoms in the primitive cell, and ended within 0.03 Å of the higher symmetry of space group I4_1/amd."]}, "run_times": {"this_property": ["Our DFT code, r²SCAN single point with Bader charges (10 atoms, 245 k-points): 21 s on 4 vCPUs (AMD EPYC)."]}}